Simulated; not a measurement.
{"step": "Ru(cyclo[CCHCHCHCHCH])* → Ru* + cyclo[CCHCHCHCHCH]*", "face": "Ru(10-11)", "about": "Part of a network of reactions for the thermal atomic layer deposition of Ru on itself. The slab was cut from the crystal at rev-vdW-DF2's lattice (a = 2.711, c = 4.276 Å), and is 6.5 Å thick, with its lowest 50% of atoms held. In rev-vdW-DF2 its surface energy is 10% above that of the lowest face that was tried, (0001). In rev-vdW-DF2's tests of this slab with Cl, CO and an adatom, a finer k-mesh than the energies' moved an energy of adsorption by up to 0.02 eV (1.0%), a wider cell (where the site was the same) by 0.008 eV (0.4%), and more held layers by 0.09 eV (4.8%), where the percentages are of those energies' mean size.", "method": "Plane-wave PAW DFT in our DFT code. rev-vdW-DF2 made the structures and vibrations, from starts that learned potentials proposed, and r²SCAN+rVV10, optB88-vdW and RPBE are single points on those structures. optB88-vdW is close kin to rev-vdW-DF2, so their agreement shows little, and RPBE has no dispersion, so it binds large fragments too weakly. A star marks what is adsorbed. Each fragment is alone in its cell on a clean face, where a film that grows is crowded and rough. Energies are electronic, with no zero-point energy unless they say so. The slab is Ru56, with its lowest 28 atoms held, in a cell of 0.93 nm² by 22.5 Å, with a dipole correction. Its k-mesh is 2×2 shifted for structures and 3×3 for energies, which are extrapolated from a Gaussian smearing of 0.2 eV. Each energy had a search for lower electronic states. rev-vdW-DF2's also tested for a magnet, and the other methods have spin only where it found one. Wavenumbers are with the slab held still, so by the reduced mass the stretch of a bond to one of its atoms is too low, by up to about half where that atom is much the lighter. Reactants and products are each at their lowest found, and apart, from runs that aren't among those timed here. Atoms count as bonded within 1.22 times the sum of their covalent radii plus 0.1 Å, and hollows of different stacking aren't told apart.", "search": "The learned potential PET-MAD began 32 scans, and refined the lowest, which it also tried at 24 other places. Another learned potential climbed from 32 copies of the lowest tops. DFT tried 5 of the lowest paths, and a lower one may exist. Moves between sites and conformers are taken to be faster than the step. One calculator jumped between all these structures, which is the likely cause of any warning on its trajectory's energy.", "known_errors": ["Against 15 barriers of small molecules on Ru, Rh, Ir and NiAl, derived from measurements (three are those of functionals that match molecular beams, one of them RPBE), the mean absolute error was 0.41 eV (46% of the mean size) in rev-vdW-DF2, 0.50 (55%) in r²SCAN+rVV10, 0.35 (39%) in optB88-vdW and 0.16 (18%) in RPBE. On average rev-vdW-DF2 put the 7 from the gas 0.56 eV (77%) too low, the 5 splittings on the surface 0.29 eV (31%) too low and the 3 recombinations 0.28 eV (22%) too high. In rev-vdW-DF2, 29 differences between them of over 0.2 eV (0.87 on average) were 58% off, and 86% had the right sign. So rev-vdW-DF2 missed our pass mark (0.2 eV and 25%, with differences under 50% off and 85% right in sign). RPBE met it. Trends between faces are barely tested. No measured case had a halogen, a precursor or a large ligand, or was on Mo or a silicide.", "In all 26 whole reactions that were checked against tabulated enthalpies (of metal halides, carbonyls and RuO₄), all four methods put the way from the gaseous precursor to the film too far uphill, by a mean 1.6 to 1.9 eV a molecule (47% to 57% of the mean size). Their spread doesn't show this error, and how it's shared among the steps is unknown.", "A random 162 steps were searched again on PET-MAD alone, about three times as hard and from another seed. In rev-vdW-DF2 its top was over 0.1 eV lower (about 14% of a typical barrier) in 24, and that much higher in 11. Only 10 of the lower ones were converged saddles that lead to the products, and those were at most 0.5 eV lower.", "As a test of the program alone, VASP made r²SCAN+rVV10 single points on the same structures for 1099 steps of smaller fragments without spin. Its barriers differed from our DFT code's by a mean 0.004 eV (0.6% of their mean size), and by at most 0.03."], "outcome": "The top is a saddle that was converged on DFT's forces, with a negative curvature along its mode. DFT relaxations from its two sides gave the structures before and after it. Those could stop at 0.05 eV/Å, so either may be a shelf and no true minimum.", "top_above_the_reactants_eV": {"rev-vdW-DF2": 0.48, "r²SCAN+rVV10": 0.56, "optB88-vdW": 0.51, "RPBE": 0.57, "range": "0.09 eV, 17% of their mean size (0.08 eV without RPBE)"}, "reaction_energy_eV": {"rev-vdW-DF2": -0.15, "r²SCAN+rVV10": -0.13, "optB88-vdW": -0.1, "RPBE": -0.1, "range": "0.05 eV, 42% of their mean size (0.05 eV without RPBE)", "signs": "agree"}, "rates": {"about": "By transition-state theory, at kT/h over the highest in free energy of the top and the two sides, with no tunnelling, diffusion or count of equivalent paths. Where two fragments meet, a constant is per site, and is to be multiplied by both coverages. The adsorbate's atoms vibrate harmonically on a rigid slab, with imaginary modes and those under 50 cm⁻¹ raised to that, which understates the entropy of what is loosely bound.", "°C": [200, 300, 400], "forward": {"rev-vdW-DF2_zero_point_change_to_the_top_eV": -0.07, "rev-vdW-DF2_prefactor_over_the_top_at_300_°C_per_s": "1.0e+13", "log10_rate_constant_per_s": {"rev-vdW-DF2": [8.5, 9.4, 9.9], "r²SCAN+rVV10": [7.7, 8.7, 9.4], "optB88-vdW": [8.2, 9.1, 9.7], "RPBE": [7.6, 8.6, 9.3], "range": [0.9, 0.8, 0.6], "range_without_RPBE": [0.8, 0.7, 0.5]}}, "backward": {"rev-vdW-DF2_zero_point_change_to_the_top_eV": -0.02, "rev-vdW-DF2_prefactor_over_the_top_at_300_°C_per_s": "8.4e+12", "log10_rate_constant_per_s": {"rev-vdW-DF2": [6.4, 7.6, 8.4], "r²SCAN+rVV10": [5.8, 7.0, 8.0], "optB88-vdW": [6.6, 7.8, 8.6], "RPBE": [6.0, 7.2, 8.1], "range": [0.8, 0.8, 0.6], "range_without_RPBE": [0.8, 0.8, 0.6]}}}, "in_rev-vdW-DF2": {"apart": {"Ru(cyclo[CCHCHCHCHCH])*": "Ru to 4 Ru; C to 1 Ru (×6)", "Ru*": "Ru to 4 Ru", "cyclo[CCHCHCHCHCH]*": "C to 2 Ru (×2); C to 1 Ru (×4)"}, "along_the_path": {"before": {"eV_against_the_top_on_the_structures_mesh": -0.16, "parting_Ru1–C2_Å": 2.13, "bonded": "Ru to 4 Ru; C to 1 Ru (×6)"}, "top": {"eV_against_the_top_on_the_structures_mesh": 0.0, "parting_Ru1–C2_Å": 2.62, "bonded": "Ru to 4 Ru; C to 2 Ru; C to 1 Ru (×5)"}, "after": {"eV_against_the_top_on_the_structures_mesh": -0.07, "parting_Ru1–C2_Å": 3.09, "bonded": "Ru to 4 Ru; C to 3 Ru; C to 1 Ru (×5)"}}, "at_the_top": {"bonds_to_the_slab_Å": {"Ru1–Ru(s)": [2.45, 2.47, 2.53, 2.55], "C2–Ru(s)": [2.13, 2.5], "C3–Ru(s)": [2.16], "C5–Ru(s)": [2.33], "C7–Ru(s)": [2.21], "C9–Ru(s)": [2.36], "C11–Ru(s)": [2.16]}, "own_bonds_Å": {"C2–C3": 1.46, "C3–C5": 1.44, "C5–C7": 1.45, "C7–C9": 1.45, "C2–C11": 1.47, "C9–C11": 1.43}, "bader_charge_e": -0.62, "bader_charges_e": {"Ru1": 0.01, "C2": -0.28, "C3": -0.13, "C5": -0.1, "C7": -0.12, "C9": -0.1, "C11": -0.12}, "work_function_eV": {"clean": 5.2, "with_it": 4.2}, "d_band_centre_of_the_bonded_atoms_when_clean_eV": -1.38, "largest_move_of_a_slab_atom_Å": 0.12, "wavenumbers_cm-1": "92i 76 96 114 167 198 268 291 298 426 487 544 550 608 715 753 796 836 849 878 910 947 952 1073 1096 1165 1272 1308 1323 1364 1393 2816 3004 3017 3022 3085", "structure_Å": "Ru1 0.00 0.00 1.53; C2 1.32 2.26 1.61; C3 0.59 3.51 1.80; H4 -0.50 3.48 2.03; C5 1.31 4.74 1.95; H6 0.75 5.65 2.20; C7 2.76 4.76 2.11; H8 3.19 5.62 2.63; C9 3.43 3.48 2.22; H10 4.43 3.47 2.66; C11 2.71 2.26 2.06; H12 3.13 1.33 2.46; Ru(s) 1.18 1.23 -0.26; Ru(s) 1.13 -1.46 -0.21; Ru(s) -1.49 1.28 0.06; Ru(s) -1.47 -1.51 0.09; Ru(s) 1.16 3.95 -0.23; Ru(s) 3.45 5.31 0.09; Ru(s) 3.48 2.54 0.06"}}, "doubts": ["Some of these results are doubtful; see the notes after them."], "notes_on_the_results": {"doubts": ["Ru(cyclo[CCHCHCHCHCH])* has a ring that lies on the slab, and holds its Ru by only one carbon, so it's well on the way to splitting."]}, "run_times": ["a search for a fragment's poses with the learned potential PET-MAD (68 atoms): 504 s on 16 vCPUs (AMD EPYC).", "a search for a step's saddles with the learned potential PET-MAD (68 atoms): 938 s on 16 vCPUs (AMD EPYC).", "rev-vdW-DF2 search for a saddle and its ends in our DFT code, with the learned potential PET-MAD choosing the steps, 3 runs (68 atoms): 588 to 757 s each on 16 vCPUs (AMD EPYC, Intel Xeon).", "rev-vdW-DF2 relaxation of a slab in our DFT code (56 atoms): 27 s on 16 vCPUs (AMD EPYC).", "rev-vdW-DF2 single point on a slab in our DFT code, with a search for lower electronic states, 3 runs (56 to 68 atoms): 19 to 240 s each on 16 vCPUs (AMD EPYC).", "r²SCAN+rVV10 single point on a slab in our DFT code, with a search for lower electronic states, 2 runs (56 to 68 atoms): 134 to 205 s each on 16 vCPUs (AMD EPYC, Intel Xeon).", "optB88-vdW single point on a slab in our DFT code, with a search for lower electronic states, 2 runs (56 to 68 atoms): 45 to 62 s each on 16 vCPUs (AMD EPYC).", "RPBE single point on a slab in our DFT code, with a search for lower electronic states, 2 runs (56 to 68 atoms): 36 to 65 s each on 16 vCPUs (AMD EPYC, Intel Xeon).", "searches for saddles and their ends with a learned potential, and not DFT (68 atoms): 25 s on one shared H100.", "rev-vdW-DF2 relaxation of a held top in our DFT code, with the learned potential PET-MAD choosing the steps (68 atoms): 142 s on 16 vCPUs (Intel Xeon).", "rev-vdW-DF2 force constants of an adsorbate by finite differences in our DFT code, 2 runs (68 atoms): 414 to 698 s each on 16 vCPUs (AMD EPYC, Intel Xeon)."]}